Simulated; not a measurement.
{"material": "amorphous Y₀.₇Ta₀.₃O₁.₅₄N₀.₁₇ on GaN", "family": "amorphous insulators on GaN and silicon carbide", "design": {"channel": "GaN", "host": "Y", "guest": "Ta", "share": 0.3, "nitrogen": 0.1}, "what": "one periodic stack of amorphous Y₀.₇Ta₀.₃O₁.₅₄N₀.₁₇ and GaN(0001), with two interfaces", "formula": "Ga120Ta12Y28H18N128O69", "method": "Quenched from the melt with the learned potential PET-MAD, and partly relaxed in r²SCAN with the channel's inner planes held. The barriers use this stack's line-up, HSE06 edges for the channel, and dielectric-dependent PBE0 edges for the vibrating glass. The channel is two mirrored halves, whose backs are capped with hydrogen and face each other across a gap.", "check_against_measurements": {"summary": "Barriers for holes were compared with 18 photoemission values from three groups, mostly of simple oxides on GaN. A change of insulator within one group's values was 0.63 eV off, against 1.03 eV for predicting no change, but among the metal oxides alone it was hardly better than predicting no change. Barriers for electrons failed the same check (1.6 eV off, no better than no change), and oxynitrides, the interface's own dipole and the other properties are unchecked.", "properties": {"barrier for holes": {"bar": "missed, with an error in a change of 0.63 eV, where 0.5 was allowed and predicting no change gives 1.03", "least_change_taken_as_resolved": "0.65 eV"}}, "failed": {"barrier for electrons": "an error in a change of 1.63 eV, against a bar of 0.50 and 1.60 for predicting no change"}}, "known_limit": "Against 12 measured cases on GaN and SiC, ten of this method's conduction edges were within about 0.8 eV, as often high as low. MgO's was about 3 eV too low, and that of an oxide of Al and Ti 1.5 eV too high. So a change in the barrier for electrons between insulators was no better than predicting none.", "caveats": ["By our own rule, a cell is partly crystallised if its cations' strongest Bragg peak is over half a perfect crystal's. Glassy ones have 0.15 to 0.4 of it, and some lie between.", "The hybrid's gaps of these glasses can miss those of real films by about 2 eV either way. Silica's is 9.9 eV against a measured 8.9 (Afanas'ev and Stesmans, 2000), and MgO's barriers on GaN are 2.3 eV for holes and 0.1 for electrons, against a measured 1.2 and 2.8 (Supardan and colleagues, 2019)."], "quench_ps": 13.8, "partly_crystallised": false, "strongest_bragg_peak_of_the_cations": 0.285, "barriers_ev": {"electrons": 1.646, "holes": 0.472}, "r2scan_gap_at_one_k_point_ev": 1.497, "largest_force_left_ev_angstrom": 0.113, "structure_from_learned_potential": {"lattice_angstrom": [[9.567, 5.524, 0.0], [-9.567, 5.524, 0.0], [0.0, 0.0, 47.613]], "sites_fractional": [["Ga", 0.0023, 0.5146, 0.5903], ["Ga", 0.1779, 0.8423, 0.5865], ["Ga", 0.9893, 0.9874, 0.5872], ["Ga", 0.1677, 0.3353, 0.5901], ["Ga", 0.3422, 0.6672, 0.5899], ["Ga", 0.3355, 0.1686, 0.5931], ["Ga", 0.5054, 0.5009, 0.5893], ["Ga", 0.6842, 0.8356, 0.5875], ["Ga", 0.5088, 0.0055, 0.5894], ["Ga", 0.6707, 0.339, 0.5894], ["Ga", 0.8363, 0.6902, 0.5876], ["Ga", 0.8372, 0.1771, 0.5889], ["N", 0.1761, 0.672, 0.5764], ["N", 0.3435, 0.0087, 0.576], ["N", 0.163, 0.1628, 0.5782], ["N", 0.3366, 0.4983, 0.5761], ["N", 0.5106, 0.8366, 0.577], ["N", 0.5002, 0.3323, 0.5767], ["N", 0.662, 0.6633, 0.5731], ["N", 0.8373, 0.014, 0.574], ["N", 0.672, 0.1742, 0.5756], ["N", 0.8351, 0.514, 0.5768], ["N", 0.0113, 0.837, 0.5731], ["N", 0.0033, 0.3451, 0.577], ["Ga", 0.1679, 0.6667, 0.535], ["Ga", 0.3354, 0.0025, 0.535], ["Ga", 0.167, 0.1663, 0.5359], ["Ga", 0.3342, 0.4999, 0.5351], ["Ga", 0.5013, 0.8337, 0.5353], ["Ga", 0.4996, 0.3328, 0.5355], ["Ga", 0.6654, 0.6654, 0.5333], ["Ga", 0.8336, 0.0021, 0.5337], ["Ga", 0.6674, 0.1675, 0.5347], ["Ga", 0.8334, 0.5018, 0.5352], ["Ga", 0.0012, 0.8334, 0.5331], ["Ga", 0.0006, 0.3349, 0.5353], ["N", 0.0, 0.5, 0.5213], ["N", 0.1667, 0.8333, 0.5213], ["N", 0.0, 0.0, 0.5213], ["N", 0.1667, 0.3333, 0.5213], ["N", 0.3333, 0.6667, 0.5213], ["N", 0.3333, 0.1667, 0.5213], ["N", 0.5, 0.5, 0.5213], ["N", 0.6667, 0.8333, 0.5213], ["N", 0.5, 0.0, 0.5213], ["N", 0.6667, 0.3333, 0.5213], ["N", 0.8333, 0.6667, 0.5213], ["N", 0.8333, 0.1667, 0.5213], ["Ga", 0.0, 0.5, 0.4802], ["Ga", 0.1667, 0.8333, 0.4802], ["Ga", 0.0, 0.0, 0.4802], ["Ga", 0.1667, 0.3333, 0.4802], ["Ga", 0.3333, 0.6667, 0.4802], ["Ga", 0.3333, 0.1667, 0.4802], ["Ga", 0.5, 0.5, 0.4802], ["Ga", 0.6667, 0.8333, 0.4802], ["Ga", 0.5, 0.0, 0.4802], ["Ga", 0.6667, 0.3333, 0.4802], ["Ga", 0.8333, 0.6667, 0.4802], ["Ga", 0.8333, 0.1667, 0.4802], ["N", 0.1667, 0.6667, 0.4667], ["N", 0.3333, 1.0, 0.4667], ["N", 0.1667, 0.1667, 0.4667], ["N", 0.3333, 0.5, 0.4667], ["N", 0.5, 0.8333, 0.4667], ["N", 0.5, 0.3333, 0.4667], ["N", 0.6667, 0.6667, 0.4667], ["N", 0.8333, 1.0, 0.4667], ["N", 0.6667, 0.1667, 0.4667], ["N", 0.8333, 0.5, 0.4667], ["N", 0.0, 0.8333, 0.4667], ["N", 1.0, 0.3333, 0.4667], ["Ga", 0.1667, 0.6667, 0.4256], ["Ga", 0.3333, 1.0, 0.4256], ["Ga", 0.1667, 0.1667, 0.4256], ["Ga", 0.3333, 0.5, 0.4256], ["Ga", 0.5, 0.8333, 0.4256], ["Ga", 0.5, 0.3333, 0.4256], ["Ga", 0.6667, 0.6667, 0.4256], ["Ga", 0.8333, 1.0, 0.4256], ["Ga", 0.6667, 0.1667, 0.4256], ["Ga", 0.8333, 0.5, 0.4256], ["Ga", 0.0, 0.8333, 0.4256], ["Ga", 1.0, 0.3333, 0.4256], ["N", 0.0, 0.5, 0.4122], ["N", 0.1667, 0.8333, 0.4122], ["N", 0.0, 0.0, 0.4122], ["N", 0.1667, 0.3333, 0.4122], ["N", 0.3333, 0.6667, 0.4122], ["N", 0.3333, 0.1667, 0.4122], ["N", 0.5, 0.5, 0.4122], ["N", 0.6667, 0.8333, 0.4122], ["N", 0.5, 0.0, 0.4122], ["N", 0.6667, 0.3333, 0.4122], ["N", 0.8333, 0.6667, 0.4122], ["N", 0.8333, 0.1667, 0.4122], ["Ga", 0.0, 0.5, 0.3711], ["Ga", 0.1667, 0.8333, 0.3711], ["Ga", 0.0, 0.0, 0.3711], ["Ga", 0.1667, 0.3333, 0.3711], ["Ga", 0.3333, 0.6667, 0.3711], ["Ga", 0.3333, 0.1667, 0.3711], ["Ga", 0.5, 0.5, 0.3711], ["Ga", 0.6667, 0.8333, 0.3711], ["Ga", 0.5, 0.0, 0.3711], ["Ga", 0.6667, 0.3333, 0.3711], ["Ga", 0.8333, 0.6667, 0.3711], ["Ga", 0.8333, 0.1667, 0.3711], ["N", 0.1667, 0.6667, 0.3577], ["N", 0.3333, 1.0, 0.3577], ["N", 0.1667, 0.1667, 0.3577], ["N", 0.3333, 0.5, 0.3577], ["N", 0.5, 0.8333, 0.3577], ["N", 0.5, 0.3333, 0.3577], ["N", 0.6667, 0.6667, 0.3577], ["N", 0.8333, 1.0, 0.3577], ["N", 0.6667, 0.1667, 0.3577], ["N", 0.8333, 0.5, 0.3577], ["N", 0.0, 0.8333, 0.3577], ["N", 1.0, 0.3333, 0.3577], ["H", 0.3333, 1.0, 0.3362], ["H", 0.1667, 0.1667, 0.3362], ["H", 0.3333, 0.5, 0.3362], ["H", 0.5, 0.8333, 0.3362], ["H", 0.6667, 0.6667, 0.3362], ["H", 0.6667, 0.1667, 0.3362], ["H", 0.8333, 0.5, 0.3362], ["H", 0.0, 0.8333, 0.3362], ["H", 1.0, 0.3333, 0.3362], ["Ga", 0.9953, 0.4984, 0.0008], ["Ga", 0.1639, 0.8262, 0.9979], ["Ga", 0.0021, 0.005, 0.9995], ["Ga", 0.1669, 0.3384, 0.9986], ["Ga", 0.3364, 0.6706, 0.0031], ["Ga", 0.325, 0.1615, 0.9964], ["Ga", 0.4983, 0.4995, 0.007], ["Ga", 0.6617, 0.8307, 0.0012], ["Ga", 0.5018, 0.9993, 0.9953], ["Ga", 0.6631, 0.3411, 0.995], ["Ga", 0.8365, 0.6758, 0.0015], ["Ga", 0.8315, 0.1669, 0.0065], ["N", 0.1644, 0.6621, 0.0144], ["N", 0.3348, 0.9996, 0.011], ["N", 0.1674, 0.1722, 0.013], ["N", 0.3321, 0.4999, 0.0148], ["N", 0.5016, 0.8398, 0.0146], ["N", 0.4941, 0.3285, 0.012], ["N", 0.6648, 0.6664, 0.015], ["N", 0.8305, 0.9985, 0.014], ["N", 0.6647, 0.1725, 0.0108], ["N", 0.8282, 0.5017, 0.0131], ["N", 0.0055, 0.8408, 0.0139], ["N", 0.9993, 0.3328, 0.0141], ["Ga", 0.166, 0.6669, 0.0548], ["Ga", 0.3334, 0.9995, 0.0526], ["Ga", 0.1676, 0.1676, 0.0537], ["Ga", 0.3316, 0.4995, 0.0557], ["Ga", 0.5005, 0.8354, 0.0548], ["Ga", 0.499, 0.33, 0.0542], ["Ga", 0.6678, 0.6677, 0.0558], ["Ga", 0.8338, 0.9987, 0.0552], ["Ga", 0.6637, 0.167, 0.0538], ["Ga", 0.832, 0.4995, 0.0539], ["Ga", 0.0022, 0.835, 0.0544], ["Ga", 0.0018, 0.3348, 0.0553], ["N", 0.0, 0.5, 0.068], ["N", 0.1667, 0.8333, 0.068], ["N", 0.0, 0.0, 0.068], ["N", 0.1667, 0.3333, 0.068], ["N", 0.3333, 0.6667, 0.068], ["N", 0.3333, 0.1667, 0.068], ["N", 0.5, 0.5, 0.068], ["N", 0.6667, 0.8333, 0.068], ["N", 0.5, 0.0, 0.068], ["N", 0.6667, 0.3333, 0.068], ["N", 0.8333, 0.6667, 0.068], ["N", 0.8333, 0.1667, 0.068], ["Ga", 0.0, 0.5, 0.1091], ["Ga", 0.1667, 0.8333, 0.1091], ["Ga", 0.0, 0.0, 0.1091], ["Ga", 0.1667, 0.3333, 0.1091], ["Ga", 0.3333, 0.6667, 0.1091], ["Ga", 0.3333, 0.1667, 0.1091], ["Ga", 0.5, 0.5, 0.1091], ["Ga", 0.6667, 0.8333, 0.1091], ["Ga", 0.5, 0.0, 0.1091], ["Ga", 0.6667, 0.3333, 0.1091], ["Ga", 0.8333, 0.6667, 0.1091], ["Ga", 0.8333, 0.1667, 0.1091], ["N", 0.1667, 0.6667, 0.1225], ["N", 0.3333, 1.0, 0.1225], ["N", 0.1667, 0.1667, 0.1225], ["N", 0.3333, 0.5, 0.1225], ["N", 0.5, 0.8333, 0.1225], ["N", 0.5, 0.3333, 0.1225], ["N", 0.6667, 0.6667, 0.1225], ["N", 0.8333, 1.0, 0.1225], ["N", 0.6667, 0.1667, 0.1225], ["N", 0.8333, 0.5, 0.1225], ["N", 0.0, 0.8333, 0.1225], ["N", 1.0, 0.3333, 0.1225], ["Ga", 0.1667, 0.6667, 0.1636], ["Ga", 0.3333, 1.0, 0.1636], ["Ga", 0.1667, 0.1667, 0.1636], ["Ga", 0.3333, 0.5, 0.1636], ["Ga", 0.5, 0.8333, 0.1636], ["Ga", 0.5, 0.3333, 0.1636], ["Ga", 0.6667, 0.6667, 0.1636], ["Ga", 0.8333, 1.0, 0.1636], ["Ga", 0.6667, 0.1667, 0.1636], ["Ga", 0.8333, 0.5, 0.1636], ["Ga", 0.0, 0.8333, 0.1636], ["Ga", 1.0, 0.3333, 0.1636], ["N", 0.0, 0.5, 0.1771], ["N", 0.1667, 0.8333, 0.1771], ["N", 0.0, 0.0, 0.1771], ["N", 0.1667, 0.3333, 0.1771], ["N", 0.3333, 0.6667, 0.1771], ["N", 0.3333, 0.1667, 0.1771], ["N", 0.5, 0.5, 0.1771], ["N", 0.6667, 0.8333, 0.1771], ["N", 0.5, 0.0, 0.1771], ["N", 0.6667, 0.3333, 0.1771], ["N", 0.8333, 0.6667, 0.1771], ["N", 0.8333, 0.1667, 0.1771], ["Ga", 0.0, 0.5, 0.2182], ["Ga", 0.1667, 0.8333, 0.2182], ["Ga", 0.0, 0.0, 0.2182], ["Ga", 0.1667, 0.3333, 0.2182], ["Ga", 0.3333, 0.6667, 0.2182], ["Ga", 0.3333, 0.1667, 0.2182], ["Ga", 0.5, 0.5, 0.2182], ["Ga", 0.6667, 0.8333, 0.2182], ["Ga", 0.5, 0.0, 0.2182], ["Ga", 0.6667, 0.3333, 0.2182], ["Ga", 0.8333, 0.6667, 0.2182], ["Ga", 0.8333, 0.1667, 0.2182], ["N", 0.1667, 0.6667, 0.2316], ["N", 0.3333, 1.0, 0.2316], ["N", 0.1667, 0.1667, 0.2316], ["N", 0.3333, 0.5, 0.2316], ["N", 0.5, 0.8333, 0.2316], ["N", 0.5, 0.3333, 0.2316], ["N", 0.6667, 0.6667, 0.2316], ["N", 0.8333, 1.0, 0.2316], ["N", 0.6667, 0.1667, 0.2316], ["N", 0.8333, 0.5, 0.2316], ["N", 0.0, 0.8333, 0.2316], ["N", 1.0, 0.3333, 0.2316], ["H", 0.3333, 1.0, 0.2531], ["H", 0.1667, 0.1667, 0.2531], ["H", 0.3333, 0.5, 0.2531], ["H", 0.5, 0.8333, 0.2531], ["H", 0.6667, 0.6667, 0.2531], ["H", 0.6667, 0.1667, 0.2531], ["H", 0.8333, 0.5, 0.2531], ["H", 0.0, 0.8333, 0.2531], ["H", 1.0, 0.3333, 0.2531], ["N", 0.9942, 0.545, 0.6305], ["Y", 0.4379, 0.839, 0.6573], ["N", 0.1765, 0.9545, 0.711], ["O", 0.1727, 0.3677, 0.9607], ["O", 0.7069, 0.7007, 0.8362], ["O", 0.4752, 0.5239, 0.8588], ["O", 0.4511, 0.6741, 0.8021], ["O", 0.6937, 0.3433, 0.6279], ["N", 0.8337, 0.8369, 0.6145], ["O", 0.3702, 0.0967, 0.8415], ["O", 0.3102, 0.3044, 0.897], ["O", 0.7527, 0.5336, 0.8053], ["O", 0.922, 0.282, 0.8542], ["Y", 0.8352, 0.8621, 0.9363], ["O", 0.8586, 0.8712, 0.72], ["Y", 0.9081, 0.7645, 0.8088], ["O", 0.2675, 0.4692, 0.7393], ["O", 0.6706, 0.9216, 0.6702], ["Y", 0.6344, 0.7833, 0.7055], ["O", 0.9416, 0.2317, 0.7324], ["O", 0.6232, 0.1011, 0.8699], ["Y", 0.8473, 0.5457, 0.9405], ["O", 0.8163, 0.1004, 0.7957], ["O", 0.5253, 0.0117, 0.6277], ["Y", 0.358, 0.491, 0.6541], ["Y", 0.1901, 0.0633, 0.8656], ["Y", 0.7091, 0.5178, 0.6511], ["O", 0.6525, 0.3706, 0.9572], ["O", 0.4293, 0.6741, 0.6862], ["O", 0.0201, 0.5835, 0.9095], ["O", 0.1653, 0.4177, 0.6833], ["Ta", 0.9165, 0.1129, 0.8728], ["Ta", 0.1832, 0.9896, 0.751], ["O", 0.8787, 0.4169, 0.7698], ["Ta", 0.5367, 0.0995, 0.8372], ["O", 0.5737, 0.3135, 0.678], ["O", 0.6615, 0.2386, 0.811], ["Y", 0.4834, 0.9884, 0.7343], ["O", 0.109, 0.1104, 0.7521], ["Ta", 0.8533, 0.343, 0.728], ["N", 0.7866, 0.6834, 0.9037], ["Y", 0.9845, 0.7268, 0.8804], ["O", 0.274, 0.5944, 0.8575], ["Ta", 0.939, 0.4106, 0.8864], ["O", 0.2888, 0.7761, 0.7431], ["O", 0.0338, 0.0486, 0.6742], ["Y", 0.3607, 0.4753, 0.7793], ["Y", 0.5436, 0.3568, 0.9045], ["O", 0.8763, 0.2103, 0.9038], ["Y", 0.2392, 0.6144, 0.7115], ["O", 0.0286, 0.8687, 0.8448], ["Y", 0.6434, 0.7334, 0.8811], ["O", 0.3619, 0.662, 0.6284], ["O", 0.4724, 0.3902, 0.8049], ["Y", 0.9023, 0.3107, 0.8094], ["O", 0.3722, 0.0835, 0.7589], ["O", 0.839, 0.308, 0.6866], ["O", 0.9902, 0.0326, 0.9621], ["O", 0.8092, 0.8546, 0.7853], ["Ta", 0.0747, 0.7149, 0.6505], ["O", 0.0587, 0.8212, 0.7693], ["O", 0.2138, 0.7294, 0.6746], ["O", 0.6156, 0.5762, 0.6903], ["Y", 0.3391, 0.1257, 0.6727], ["Y", 0.6703, 0.8796, 0.8145], ["O", 0.6306, 0.9112, 0.7383], ["Ta", 0.6024, 0.4939, 0.833], ["O", 0.3384, 0.1757, 0.6313], ["O", 0.3515, 0.3023, 0.6972], ["O", 0.6525, 0.8111, 0.9633], ["O", 0.7653, 0.3678, 0.9051], ["Y", 0.3004, 0.9598, 0.9332], ["O", 0.0197, 0.5256, 0.7245], ["Y", 0.8503, 0.0238, 0.757], ["O", 0.9779, 0.4792, 0.963], ["Y", 0.0943, 0.6311, 0.7683], ["O", 0.341, 0.7875, 0.9181], ["O", 0.9396, 0.523, 0.8571], ["O", 0.1539, 0.9183, 0.8993], ["O", 0.8462, 0.1735, 0.6298], ["Y", 0.852, 0.9914, 0.6458], ["Ta", 0.995, 0.8891, 0.6951], ["Y", 0.655, 0.1294, 0.9154], ["O", 0.4989, 0.929, 0.8215], ["O", 0.073, 0.1637, 0.8511], ["Ta", 0.4987, 0.8114, 0.939], ["O", 0.6696, 0.2, 0.7424], ["Ta", 0.554, 0.4131, 0.7111], ["O", 0.1785, 0.7327, 0.8094], ["Y", 0.6563, 0.1776, 0.6584], ["O", 0.4683, 0.0247, 0.6865], ["O", 0.989, 0.0475, 0.9023], ["Y", 0.0068, 0.3699, 0.6522], ["Y", 0.1757, 0.5731, 0.9392], ["O", 0.7249, 0.4384, 0.7252], ["O", 0.2922, 0.142, 0.9582], ["O", 0.1611, 0.7871, 0.961], ["Y", 0.6408, 0.3536, 0.7748], ["O", 0.1293, 0.4264, 0.9002], ["N", 0.5193, 0.9832, 0.9556], ["Y", 0.1516, 0.1984, 0.9354], ["O", 0.1701, 0.3546, 0.6285], ["O", 0.4978, 0.4204, 0.7482], ["Ta", 0.2784, 0.6458, 0.82], ["O", 0.7689, 0.9504, 0.8567], ["O", 0.469, 0.1482, 0.9094], ["Ta", 0.319, 0.4837, 0.8853], ["O", 0.6089, 0.3776, 0.8595], ["N", 0.166, 0.4834, 0.7985], ["O", 0.1755, 0.8615, 0.6259], ["N", 0.9266, 0.731, 0.6699], ["O", 0.3667, 0.6689, 0.9654], ["N", 0.4375, 0.6107, 0.9107], ["Y", 0.1564, 0.2804, 0.7178], ["O", 0.6584, 0.9012, 0.9126], ["O", 0.5416, 0.5188, 0.6284], ["O", 0.8435, 0.708, 0.9642]]}, "structure_after_r2scan": {"lattice_angstrom": [[9.567, 5.524, 0.0], [-9.567, 5.524, 0.0], [0.0, 0.0, 47.613]], "sites_fractional": [["Ga", 0.9984, 0.5099, 0.5899], ["Ga", 0.1757, 0.8391, 0.5875], ["Ga", 0.9868, 0.9849, 0.5874], ["Ga", 0.1642, 0.3318, 0.5895], ["Ga", 0.3396, 0.6624, 0.5897], ["Ga", 0.3316, 0.1659, 0.5931], ["Ga", 0.5037, 0.4974, 0.5891], ["Ga", 0.6823, 0.8328, 0.5874], ["Ga", 0.5049, 0.0005, 0.5896], ["Ga", 0.6674, 0.3335, 0.5895], ["Ga", 0.8341, 0.6874, 0.5879], ["Ga", 0.8341, 0.1719, 0.5889], ["N", 0.1735, 0.6691, 0.5765], ["N", 0.3403, 0.0053, 0.5763], ["N", 0.1601, 0.16, 0.5777], ["N", 0.3347, 0.4945, 0.5758], ["N", 0.508, 0.8327, 0.5769], ["N", 0.4979, 0.3286, 0.5766], ["N", 0.6605, 0.6607, 0.5731], ["N", 0.835, 0.0104, 0.5736], ["N", 0.6686, 0.1689, 0.5756], ["N", 0.8311, 0.51, 0.5768], ["N", 0.0101, 0.8342, 0.5735], ["N", 0.9994, 0.341, 0.5767], ["Ga", 0.1676, 0.6667, 0.5351], ["Ga", 0.3348, 0.0019, 0.5352], ["Ga", 0.1664, 0.1658, 0.5358], ["Ga", 0.334, 0.4994, 0.535], ["Ga", 0.5012, 0.8333, 0.5354], ["Ga", 0.4993, 0.3323, 0.5355], ["Ga", 0.6653, 0.6652, 0.5333], ["Ga", 0.8334, 0.0019, 0.5336], ["Ga", 0.6669, 0.1668, 0.5348], ["Ga", 0.8326, 0.5014, 0.5353], ["Ga", 0.0013, 0.8331, 0.5334], ["Ga", 0.9999, 0.3343, 0.5352], ["N", 0.0, 0.5, 0.5213], ["N", 0.1667, 0.8333, 0.5213], ["N", 0.0, 0.0, 0.5213], ["N", 0.1667, 0.3333, 0.5213], ["N", 0.3333, 0.6667, 0.5213], ["N", 0.3333, 0.1667, 0.5213], ["N", 0.5, 0.5, 0.5213], ["N", 0.6667, 0.8333, 0.5213], ["N", 0.5, 0.0, 0.5213], ["N", 0.6667, 0.3333, 0.5213], ["N", 0.8333, 0.6667, 0.5213], ["N", 0.8333, 0.1667, 0.5213], ["Ga", 0.0, 0.5, 0.4802], ["Ga", 0.1667, 0.8333, 0.4802], ["Ga", 0.0, 0.0, 0.4802], ["Ga", 0.1667, 0.3333, 0.4802], ["Ga", 0.3333, 0.6667, 0.4802], ["Ga", 0.3333, 0.1667, 0.4802], ["Ga", 0.5, 0.5, 0.4802], ["Ga", 0.6667, 0.8333, 0.4802], ["Ga", 0.5, 0.0, 0.4802], ["Ga", 0.6667, 0.3333, 0.4802], ["Ga", 0.8333, 0.6667, 0.4802], ["Ga", 0.8333, 0.1667, 0.4802], ["N", 0.1667, 0.6667, 0.4667], ["N", 0.3333, 1.0, 0.4667], ["N", 0.1667, 0.1667, 0.4667], ["N", 0.3333, 0.5, 0.4667], ["N", 0.5, 0.8333, 0.4667], ["N", 0.5, 0.3333, 0.4667], ["N", 0.6667, 0.6667, 0.4667], ["N", 0.8333, 1.0, 0.4667], ["N", 0.6667, 0.1667, 0.4667], ["N", 0.8333, 0.5, 0.4667], ["N", 0.0, 0.8333, 0.4667], ["N", 1.0, 0.3333, 0.4667], ["Ga", 0.1667, 0.6667, 0.4256], ["Ga", 0.3333, 1.0, 0.4256], ["Ga", 0.1667, 0.1667, 0.4256], ["Ga", 0.3333, 0.5, 0.4256], ["Ga", 0.5, 0.8333, 0.4256], ["Ga", 0.5, 0.3333, 0.4256], ["Ga", 0.6667, 0.6667, 0.4256], ["Ga", 0.8333, 1.0, 0.4256], ["Ga", 0.6667, 0.1667, 0.4256], ["Ga", 0.8333, 0.5, 0.4256], ["Ga", 0.0, 0.8333, 0.4256], ["Ga", 1.0, 0.3333, 0.4256], ["N", 0.0, 0.5, 0.4122], ["N", 0.1667, 0.8333, 0.4122], ["N", 0.0, 0.0, 0.4122], ["N", 0.1667, 0.3333, 0.4122], ["N", 0.3333, 0.6667, 0.4122], ["N", 0.3333, 0.1667, 0.4122], ["N", 0.5, 0.5, 0.4122], ["N", 0.6667, 0.8333, 0.4122], ["N", 0.5, 0.0, 0.4122], ["N", 0.6667, 0.3333, 0.4122], ["N", 0.8333, 0.6667, 0.4122], ["N", 0.8333, 0.1667, 0.4122], ["Ga", 0.0, 0.5, 0.3711], ["Ga", 0.1667, 0.8333, 0.3711], ["Ga", 0.0, 0.0, 0.3711], ["Ga", 0.1667, 0.3333, 0.3711], ["Ga", 0.3333, 0.6667, 0.3711], ["Ga", 0.3333, 0.1667, 0.3711], ["Ga", 0.5, 0.5, 0.3711], ["Ga", 0.6667, 0.8333, 0.3711], ["Ga", 0.5, 0.0, 0.3711], ["Ga", 0.6667, 0.3333, 0.3711], ["Ga", 0.8333, 0.6667, 0.3711], ["Ga", 0.8333, 0.1667, 0.3711], ["N", 0.1667, 0.6667, 0.3577], ["N", 0.3333, 1.0, 0.3577], ["N", 0.1667, 0.1667, 0.3577], ["N", 0.3333, 0.5, 0.3577], ["N", 0.5, 0.8333, 0.3577], ["N", 0.5, 0.3333, 0.3577], ["N", 0.6667, 0.6667, 0.3577], ["N", 0.8333, 1.0, 0.3577], ["N", 0.6667, 0.1667, 0.3577], ["N", 0.8333, 0.5, 0.3577], ["N", 0.0, 0.8333, 0.3577], ["N", 1.0, 0.3333, 0.3577], ["H", 0.3333, 1.0, 0.3362], ["H", 0.1667, 0.1667, 0.3362], ["H", 0.3333, 0.5, 0.3362], ["H", 0.5, 0.8333, 0.3362], ["H", 0.6667, 0.6667, 0.3362], ["H", 0.6667, 0.1667, 0.3362], ["H", 0.8333, 0.5, 0.3362], ["H", 0.0, 0.8333, 0.3362], ["H", 1.0, 0.3333, 0.3362], ["Ga", 0.9982, 0.4993, 0.0003], ["Ga", 0.1641, 0.8271, 0.9981], ["Ga", 0.0006, 0.0013, 0.9993], ["Ga", 0.166, 0.335, 0.9976], ["Ga", 0.3346, 0.6682, 0.0024], ["Ga", 0.3243, 0.1589, 0.9967], ["Ga", 0.499, 0.4985, 0.0066], ["Ga", 0.6603, 0.8283, 0.0015], ["Ga", 0.5001, 0.9964, 0.9961], ["Ga", 0.6671, 0.3316, 0.9967], ["Ga", 0.8351, 0.6716, 0.0015], ["Ga", 0.8325, 0.1646, 0.0066], ["N", 0.1653, 0.6627, 0.0144], ["N", 0.3348, 0.9987, 0.0117], ["N", 0.1659, 0.1696, 0.0129], ["N", 0.3314, 0.4973, 0.0141], ["N", 0.4995, 0.8359, 0.0147], ["N", 0.4969, 0.3279, 0.0113], ["N", 0.6648, 0.6648, 0.0152], ["N", 0.8301, 0.996, 0.014], ["N", 0.6643, 0.1653, 0.0125], ["N", 0.8297, 0.499, 0.0132], ["N", 0.0031, 0.8374, 0.0138], ["N", 1.0, 0.332, 0.0137], ["Ga", 0.1662, 0.667, 0.0546], ["Ga", 0.3334, 0.9993, 0.0528], ["Ga", 0.1671, 0.1674, 0.0535], ["Ga", 0.3314, 0.4993, 0.0552], ["Ga", 0.4999, 0.8349, 0.0547], ["Ga", 0.4992, 0.3299, 0.0539], ["Ga", 0.6678, 0.6674, 0.0558], ["Ga", 0.8336, 0.9983, 0.0551], ["Ga", 0.6638, 0.1659, 0.0542], ["Ga", 0.8326, 0.4995, 0.0539], ["Ga", 0.0018, 0.8346, 0.0542], ["Ga", 0.002, 0.3349, 0.0549], ["N", 0.0, 0.5, 0.068], ["N", 0.1667, 0.8333, 0.068], ["N", 0.0, 0.0, 0.068], ["N", 0.1667, 0.3333, 0.068], ["N", 0.3333, 0.6667, 0.068], ["N", 0.3333, 0.1667, 0.068], ["N", 0.5, 0.5, 0.068], ["N", 0.6667, 0.8333, 0.068], ["N", 0.5, 0.0, 0.068], ["N", 0.6667, 0.3333, 0.068], ["N", 0.8333, 0.6667, 0.068], ["N", 0.8333, 0.1667, 0.068], ["Ga", 0.0, 0.5, 0.1091], ["Ga", 0.1667, 0.8333, 0.1091], ["Ga", 0.0, 0.0, 0.1091], ["Ga", 0.1667, 0.3333, 0.1091], ["Ga", 0.3333, 0.6667, 0.1091], ["Ga", 0.3333, 0.1667, 0.1091], ["Ga", 0.5, 0.5, 0.1091], ["Ga", 0.6667, 0.8333, 0.1091], ["Ga", 0.5, 0.0, 0.1091], ["Ga", 0.6667, 0.3333, 0.1091], ["Ga", 0.8333, 0.6667, 0.1091], ["Ga", 0.8333, 0.1667, 0.1091], ["N", 0.1667, 0.6667, 0.1225], ["N", 0.3333, 1.0, 0.1225], ["N", 0.1667, 0.1667, 0.1225], ["N", 0.3333, 0.5, 0.1225], ["N", 0.5, 0.8333, 0.1225], ["N", 0.5, 0.3333, 0.1225], ["N", 0.6667, 0.6667, 0.1225], ["N", 0.8333, 1.0, 0.1225], ["N", 0.6667, 0.1667, 0.1225], ["N", 0.8333, 0.5, 0.1225], ["N", 0.0, 0.8333, 0.1225], ["N", 1.0, 0.3333, 0.1225], ["Ga", 0.1667, 0.6667, 0.1636], ["Ga", 0.3333, 1.0, 0.1636], ["Ga", 0.1667, 0.1667, 0.1636], ["Ga", 0.3333, 0.5, 0.1636], ["Ga", 0.5, 0.8333, 0.1636], ["Ga", 0.5, 0.3333, 0.1636], ["Ga", 0.6667, 0.6667, 0.1636], ["Ga", 0.8333, 1.0, 0.1636], ["Ga", 0.6667, 0.1667, 0.1636], ["Ga", 0.8333, 0.5, 0.1636], ["Ga", 0.0, 0.8333, 0.1636], ["Ga", 1.0, 0.3333, 0.1636], ["N", 0.0, 0.5, 0.1771], ["N", 0.1667, 0.8333, 0.1771], ["N", 0.0, 0.0, 0.1771], ["N", 0.1667, 0.3333, 0.1771], ["N", 0.3333, 0.6667, 0.1771], ["N", 0.3333, 0.1667, 0.1771], ["N", 0.5, 0.5, 0.1771], ["N", 0.6667, 0.8333, 0.1771], ["N", 0.5, 0.0, 0.1771], ["N", 0.6667, 0.3333, 0.1771], ["N", 0.8333, 0.6667, 0.1771], ["N", 0.8333, 0.1667, 0.1771], ["Ga", 0.0, 0.5, 0.2182], ["Ga", 0.1667, 0.8333, 0.2182], ["Ga", 0.0, 0.0, 0.2182], ["Ga", 0.1667, 0.3333, 0.2182], ["Ga", 0.3333, 0.6667, 0.2182], ["Ga", 0.3333, 0.1667, 0.2182], ["Ga", 0.5, 0.5, 0.2182], ["Ga", 0.6667, 0.8333, 0.2182], ["Ga", 0.5, 0.0, 0.2182], ["Ga", 0.6667, 0.3333, 0.2182], ["Ga", 0.8333, 0.6667, 0.2182], ["Ga", 0.8333, 0.1667, 0.2182], ["N", 0.1667, 0.6667, 0.2316], ["N", 0.3333, 1.0, 0.2316], ["N", 0.1667, 0.1667, 0.2316], ["N", 0.3333, 0.5, 0.2316], ["N", 0.5, 0.8333, 0.2316], ["N", 0.5, 0.3333, 0.2316], ["N", 0.6667, 0.6667, 0.2316], ["N", 0.8333, 1.0, 0.2316], ["N", 0.6667, 0.1667, 0.2316], ["N", 0.8333, 0.5, 0.2316], ["N", 0.0, 0.8333, 0.2316], ["N", 1.0, 0.3333, 0.2316], ["H", 0.3333, 1.0, 0.2531], ["H", 0.1667, 0.1667, 0.2531], ["H", 0.3333, 0.5, 0.2531], ["H", 0.5, 0.8333, 0.2531], ["H", 0.6667, 0.6667, 0.2531], ["H", 0.6667, 0.1667, 0.2531], ["H", 0.8333, 0.5, 0.2531], ["H", 0.0, 0.8333, 0.2531], ["H", 1.0, 0.3333, 0.2531], ["N", 0.9832, 0.5332, 0.6297], ["Y", 0.4234, 0.82, 0.6576], ["N", 0.1576, 0.9185, 0.7087], ["O", 0.1673, 0.3549, 0.9594], ["O", 0.6971, 0.6823, 0.8357], ["O", 0.4744, 0.493, 0.8614], ["O", 0.4545, 0.6698, 0.7983], ["O", 0.685, 0.3261, 0.6278], ["N", 0.8332, 0.8355, 0.6143], ["O", 0.3562, 0.0778, 0.8445], ["O", 0.2831, 0.2822, 0.8943], ["O", 0.7403, 0.511, 0.803], ["O", 0.8921, 0.2728, 0.8534], ["Y", 0.8211, 0.8478, 0.9361], ["O", 0.8391, 0.835, 0.7201], ["Y", 0.9042, 0.7429, 0.8091], ["O", 0.2545, 0.4393, 0.7382], ["O", 0.6574, 0.9002, 0.6696], ["Y", 0.6196, 0.7562, 0.7046], ["O", 0.9262, 0.2017, 0.7322], ["O", 0.6061, 0.0896, 0.8727], ["Y", 0.839, 0.5306, 0.9403], ["O", 0.8014, 0.0714, 0.7944], ["O", 0.5121, 0.9956, 0.6279], ["Y", 0.3495, 0.476, 0.6531], ["Y", 0.1695, 0.0608, 0.8649], ["Y", 0.695, 0.4948, 0.6522], ["O", 0.6765, 0.3285, 0.9584], ["O", 0.4144, 0.6537, 0.6856], ["O", 0.011, 0.58, 0.9092], ["O", 0.1567, 0.391, 0.6827], ["Ta", 0.8885, 0.1036, 0.8739], ["Ta", 0.167, 0.9537, 0.7489], ["O", 0.863, 0.3858, 0.7695], ["Ta", 0.5194, 0.0744, 0.8394], ["O", 0.557, 0.286, 0.6769], ["O", 0.641, 0.201, 0.8104], ["Y", 0.4709, 0.9608, 0.734], ["O", 0.0903, 0.0724, 0.7501], ["Ta", 0.8395, 0.3145, 0.7279], ["N", 0.7697, 0.6691, 0.9034], ["Y", 0.9743, 0.727, 0.8815], ["O", 0.295, 0.596, 0.8544], ["Ta", 0.9243, 0.4103, 0.884], ["O", 0.2738, 0.7508, 0.7426], ["O", 0.0177, 0.0311, 0.6758], ["Y", 0.3512, 0.4634, 0.7785], ["Y", 0.5303, 0.3598, 0.8956], ["O", 0.8598, 0.214, 0.904], ["Y", 0.2244, 0.5857, 0.7117], ["O", 0.0152, 0.8619, 0.8449], ["Y", 0.6266, 0.7175, 0.8806], ["O", 0.3564, 0.6489, 0.6278], ["O", 0.4552, 0.3736, 0.8046], ["Y", 0.8826, 0.2778, 0.8082], ["O", 0.3555, 0.0523, 0.7574], ["O", 0.8296, 0.2835, 0.6861], ["O", 0.9806, 0.0192, 0.9619], ["O", 0.8048, 0.8325, 0.7859], ["Ta", 0.0632, 0.6987, 0.6504], ["O", 0.0413, 0.7903, 0.768], ["O", 0.1926, 0.6929, 0.6741], ["O", 0.5891, 0.5429, 0.6902], ["Y", 0.3242, 0.0977, 0.6714], ["Y", 0.6637, 0.8595, 0.8144], ["O", 0.6164, 0.881, 0.7376], ["Ta", 0.5948, 0.4773, 0.8306], ["O", 0.3248, 0.1705, 0.6311], ["O", 0.3345, 0.2581, 0.6998], ["O", 0.6433, 0.804, 0.9639], ["O", 0.7523, 0.3769, 0.9027], ["Y", 0.2943, 0.9597, 0.9322], ["O", 0.0058, 0.4963, 0.7248], ["Y", 0.8375, 0.9905, 0.7561], ["O", 0.9905, 0.4895, 0.9626], ["Y", 0.0812, 0.603, 0.7692], ["O", 0.3377, 0.789, 0.9178], ["O", 0.9334, 0.5324, 0.8561], ["O", 0.1378, 0.9261, 0.9006], ["O", 0.8391, 0.1626, 0.6295], ["Y", 0.8438, 0.9809, 0.6465], ["Ta", 0.9769, 0.8638, 0.6946], ["Y", 0.6493, 0.1579, 0.9213], ["O", 0.4762, 0.8944, 0.8259], ["O", 0.0438, 0.1563, 0.8514], ["Ta", 0.4942, 0.8132, 0.9391], ["O", 0.6551, 0.1711, 0.7423], ["Ta", 0.5357, 0.381, 0.7112], ["O", 0.1754, 0.7292, 0.8079], ["Y", 0.6458, 0.1586, 0.6584], ["O", 0.4547, 0.0002, 0.6864], ["O", 0.9648, 0.0413, 0.9026], ["Y", 0.9993, 0.3588, 0.6523], ["Y", 0.1757, 0.5657, 0.9358], ["O", 0.7097, 0.4062, 0.7237], ["O", 0.286, 0.1352, 0.9591], ["O", 0.1593, 0.7981, 0.9612], ["Y", 0.6265, 0.3234, 0.7744], ["O", 0.1147, 0.4253, 0.8953], ["N", 0.5173, 0.983, 0.9564], ["Y", 0.1432, 0.181, 0.9349], ["O", 0.1613, 0.3473, 0.6276], ["O", 0.4886, 0.395, 0.7484], ["Ta", 0.2897, 0.6562, 0.8179], ["O", 0.749, 0.9362, 0.8571], ["O", 0.4622, 0.1607, 0.9113], ["Ta", 0.3017, 0.467, 0.8831], ["O", 0.6052, 0.3508, 0.8539], ["N", 0.1708, 0.4869, 0.7974], ["O", 0.1739, 0.8513, 0.6275], ["N", 0.9083, 0.7082, 0.6688], ["O", 0.3578, 0.6661, 0.9647], ["N", 0.4123, 0.5871, 0.91], ["Y", 0.1401, 0.2486, 0.7169], ["O", 0.6478, 0.8789, 0.9128], ["O", 0.5374, 0.5092, 0.6281], ["O", 0.8253, 0.6876, 0.964]]}, "definitions": "The barrier for holes is the channel's valence edge less the insulator's, and that for electrons is the insulator's conduction edge less the channel's. By our own rule, the glass's valence edge passes over one filled level for every 20 anions, which in oxides usually puts it 0.2 to 0.7 eV under the highest, and with nitrogen can put it further. Its conduction edge passes over up to as many empty levels that are spread over fewer than ten atoms.", "run_times": ["r²SCAN and HSE06 on the channel's crystal (4 atoms): 11 s on 16 vCPUs (Intel Xeon).", "melt, quench and vibrations of the glass with PET-MAD, 6 runs (98 atoms): 723 to 1,989 s each on 4 vCPUs (AMD EPYC, Intel Xeon).", "r²SCAN relaxation of the glass in the DFT code, 6 runs (98 atoms): 252 to 1,054 s each on 16 vCPUs (AMD EPYC, Intel Xeon).", "levels of the glass in the DFT code, once with HSE06 and twice with dielectric-dependent PBE0, 6 runs (98 atoms): 212 to 348 s each on 16 vCPUs (AMD EPYC, Intel Xeon).", "melt and quench of the insulator on the channel with PET-MAD, 10 runs (285 atoms): 1,386 to 3,590 s each on 16 vCPUs (AMD EPYC).", "r²SCAN relaxation of the stack in the DFT code, 10 runs (375 atoms): 391 to 868 s each on 16 vCPUs (AMD EPYC, Intel Xeon)."]}